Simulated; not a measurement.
{"formula": "BaSr2MgSi2O8", "space_group": "P-3m1", "property": "point defect", "of": {"defect": "Ba vacancy"}, "method": {"name": "r²SCAN supercell at one k-point, searched from several starting structures in PBEsol, corrected for its size, and set against HSE06's band edges", "program": "VASP 6.6.1, with our DFT code for the band edges and the permittivity, and pydefect 0.10.1 for the correction", "known_error": "This sort of defect wasn't checked systematically, but donors' levels deeper than 0.1 eV were 0.4 eV from measured ones on average, and anion vacancies' 0.6 eV, and localised holes were up to 0.8 eV too deep; formation energies were 0.5 eV off for Schottky and Frenkel pairs, nearly all in halides, and a like calculation of neutral oxygen vacancies was 0.8 eV off."}, "notes": ["Charges from +2 to −2 were calculated, in a supercell of 84 atoms whose images lie 9.5 Å apart. There, at one mean-value k-point, away from Γ, VASP relaxed 29 defect structures with PBEsol, and then, with r²SCAN, the best at each charge that the defect held. A relaxation stops, often at its first step in the second functional, once it is predicted to gain under 4 meV more in the first or 8 meV in the second, and that gain is counted. One that runs out of steps may have up to 50 meV left. The size correction (after Kumagai and Oba) uses a static permittivity of 9.8 to 18.4 by axis.", "At a charge of 0 or above, the vacancy's holes can bond the anions around it in many ways. So further starting structures brought those anions together, or moved one towards the empty site. The most promising new structures, if any, were also relaxed in r²SCAN, and count where it finds them clearly lower. A still lower one isn't ruled out.", "The remaining notes are on the crystal's structure and ground state.", "The gap in r²SCAN is typically 20 to 30% too narrow, by our tests."], "caution": "Some of these results are doubtful; see the notes after them.", "structure": {"cell": {"a": 5.495, "c": 7.02}, "sites": [["Ba", "1a", 0, 0, 0], ["Sr", "2d", "1/3", "2/3", 0.3381], ["Mg", "1b", 0, 0, 0.5], ["Si", "2d", "1/3", "2/3", 0.7706], ["O", "2d", "1/3", "2/3", 0.9988], ["O", "6i", 0.1751, 0.8249, 0.6771]], "relaxed_in": "r²SCAN", "starting_structure": "a calculated one from the Materials Project"}, "values": {"host_band_gap_eV": 6.66, "stable_charges": [0, -1, -2], "further_charges_may_be_stable": true, "transition_levels": [{"charges": "0/-1", "above_valence_band_eV": null, "below_conduction_band_eV": null}, {"charges": "-1/-2", "above_valence_band_eV": 1.71, "below_conduction_band_eV": 4.95, "kind": "hole localised at the defect"}], "formation_energy_with_fermi_level_at_valence_band_top_eV": {"0": null, "-1": 5.14, "-2": 6.84}, "formation_energy_with_fermi_level_in_mid_gap_eV": 0.18, "growth_for_these_energies": {"favours_the_defect": "most", "chemical_potentials_from_elements_at_0_K_eV": {"Ba": -5.69}, "in_equilibrium_with": ["O₂ gas at 1000 K and 1 bar", "solid Sr₂MgSi₂O₇ from the Materials Project"]}, "opposite_growth": {"chemical_potentials_from_elements_at_0_K_eV": {"Ba": -1.18}, "in_equilibrium_with": ["solid MgO from the Materials Project", "solid BaSrSiO₄ (structure by analogy)", "solid Sr₂SiO₄ from the Materials Project", "solid BaSi₂ from the Materials Project"], "adds_to_formation_energy_eV": 4.51}, "unpaired_electrons": {"-1": 1, "-2": 0}, "capture_of_a_carrier": {"charge_before": -1, "captures": "electron", "zero_phonon_line_eV": 4.95, "relaxation_energy_eV": 1.42, "mean_phonon_energy_meV": 69, "huang_rhys_factor": 20.6, "classical_barrier_to_nonradiative_capture_eV": 2.19, "emission_peak_if_radiative_eV": 3.53, "emission_width_at_300_K_eV": 0.79}}, "ground_state": {"method": "r²SCAN", "program": "our DFT code", "energy_above_hull_meV_per_atom": 0, "magnetic_order": "none"}, "notes_on_the_results": {"notes": ["Aligned by the mean electrostatic potential, HSE06's valence-band top lies 0.80 eV below r²SCAN's, and its conduction-band bottom 0.13 eV above r²SCAN's, whose gap is 5.74 eV with the supercell's settings. Unless it is said below, a deep level stays put while those edges move, so its depth changes by that edge's shift.", "The level (0/−1) isn't given: a further hole may well be held like the one before it, but this method can't show how deeply. At the level (−1/−2) the hole is localised on a pair of O that were 2.97 Å apart. Its energy is taken from the orbital that it empties, in the distorted cell with that orbital filled, since r²SCAN would spread it out, and moves with the valence-band top from r²SCAN to HSE06. It isn't known whether the defect can turn positive.", "At a charge of −2, its 12 nearest O (at first 2.81 to 3.17 Å away) move about 0.1 Å outwards. At a charge of −1 the defect has the localised hole. It is shared by two O, which close from 2.97 to 2.43 Å and hold 46% and 43% of its orbital.", "At a charge of −1 the defect can capture an electron from the conduction-band bottom, which frees 4.95 eV. The atoms then move, by 3.1 amu^½ Å in mass-weighted distance, and give 1.42 eV to phonons, so the emission peaks at 3.53 eV. Of that relaxation, 0.44 eV is the correction for the cell's size, mostly for the ions' polarisation beyond it. The motion and its forces are only those within the cell. By the forces that set off that motion, the phonons' mean energy is 69 meV, and so the Huang–Rhys factor is 21. That makes the band 0.74 eV wide at half its height in the cold, and 0.79 eV at 300 K. The two states' parabolas cross 2.2 eV up, which is the classical barrier to capture without light. Any error in HSE06's gap passes into these energies. Stiff modes rule the phonons' mean energy, so the Huang–Rhys factor is a lower bound. In our tests in GaN, this method's emission peaks were 0.15 to 0.9 eV too low.", "These further numbers aren't settled. States at a charge of +1 and 0 aren't counted, since this method can't put a further, loosely held hole on the same footing as the trapped first one. If they are counted, then by r²SCAN's own states, at +2, +1, 0, −1 and −2, without the trapped one, (+1/0) lies 0.77 eV above the valence-band top, and (0/−1) lies 0.98 eV above the valence-band top.", "By this method a hole also traps itself in the perfect crystal, by 0.92 eV, so no more than the rest of its depth binds it to the defect.", "These numbers aren't settled, and are only for information. With the Fermi level at the valence-band top, the formation energy came out at 4.99 eV or less at a charge of 0. A bound isn't a run's energy, but that of the next charge with a weakly bound carrier added.", "O₂ is taken as no richer than at 1000 K and 1 bar, and all else is at 0 K. With the Fermi level less than 3.24 eV below the conduction-band bottom its energy is below zero, so it would form until it had pushed the Fermi level back.", "HSE06 often makes so wide a gap too narrow, by a few tenths of an eV or, in the widest, by over 2 eV, so levels may lie further from one edge or both than is given, and one just inside the true gap may be missed. The edges' error also passes into the formation energies of charged states, and of those with a shallow or localised carrier."]}, "run_times": {"this_property": ["Our DFT code, r²SCAN single point (14 atoms, 72 k-points): 6 s on 4 vCPUs (AMD EPYC).", "Our DFT code, HSE06 single point (14 atoms, 36 k-points): 16 s on 16 vCPUs (AMD EPYC).", "Our DFT code, r²SCAN single point with band energies (14 atoms, 108 k-points, bands at 4 k-points): 10 s on 4 vCPUs (AMD EPYC).", "Our DFT code, r²SCAN DFPT Γ-point phonons, permittivity and Born charges with their ground state (14 atoms, 72 k-points, further k-points of its own for the field's response): 21 s on 16 vCPUs (AMD EPYC).", "pydefect, finite-size charge corrections, 32 runs: 2 to 9 s each on 4 vCPUs, summing to 1.8 min.", "Its runs, timed or not, include those on the perfect crystal, and any on an element, but not those behind its hull of competing phases."]}}